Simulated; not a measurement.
{"formula": "SiC", "crystal": "3C-SiC", "space_group": "F-43m", "property": "how much a point defect lowers the lattice thermal conductivity", "of": {"defect": "S on C's site", "site": "4c (0.25, 0.25, 0.25)", "charge": 1, "unpaired_electrons": 1, "guest's_distance_from_that_site_in_r²SCAN_Å": 0.0, "masses_amu": {"S": 32.1, "C": 12.0}, "1e20_per_cm3_as_percent_of_the_atoms": 0.1}, "series": ["Defects on C's site in 3C-SiC, at a charge of +1, as scatterers of heat", "S on C's site in 3C-SiC, at each charge, as a scatterer of heat", "S on C's site in different crystals, at a charge of +1, as a scatterer of heat"], "method": {"programs": "VASP 6.6.1 for the forces, phono3py 4.13 for three-phonon scattering and the Boltzmann equation, FourPhonon 1.3 for four-phonon scattering, and our own scripts for the sum over the three lowest branches, isotope scattering (by Tamura's formula), relaxations, force constants and T-matrix", "steps": ["The defect's spin and starting structure were taken from a separate search of ours in VASP, among several structures.", "It was relaxed in r²SCAN in supercells of 64 and 216 sites, and from r²SCAN's structure in HSE06 and in PBEsol in 64, each at that method's own lattice constants, in a uniform background charge, with its spin held. Since one k-point can distort a defect in the small supercell, r²SCAN relaxed it there with 4 symmetric ones, and the force that one alone then leaves was taken out of the other two methods' relaxations. Its distances and stretching constants are given for the large supercell in r²SCAN, and for the small one in the other two. ", "In each of those, force constants were calculated for the guest and its first neighbours, and for any far-moved or spin-bearing atoms and their neighbours, by moves of ±0.02 Å, with symmetry used for equivalent atoms. In r²SCAN's small supercell that was done for the nearest 17 atoms, out to about the second neighbours, and every method takes the outer ones' part from there. HSE06 and PBEsol take the change from the small supercell to the large one from r²SCAN. Further out, to about 8 Å, the change in the force constants comes from the defect's strain and the pure crystal's third-order constants.", "Each phonon's rate of scattering is the T-matrix's, which holds to all orders for one defect in an endless crystal (after Mingo and others, 2010). It's averaged over the defect's orientations, multiplied by the concentration, and added to the phonon's other rates. A rate that is given for a frequency is a weighted mean over the phonons within about 12% of it, each scaled to it as the fourth power (or within about 20% and as the square, for the pure crystal's). So near a sharp resonance it can be far from the rate at that very frequency. Mass and bonds interfere, so their separate parts don't add up to the whole. A resonance here is a frequency at which one scattering channel's phase shift rises through an odd multiple of π/2, where that channel scatters as strongly as it can. It may be sharp or very broad, and is counted only if the shift goes on by at least 0.1π before it falls back. The shifts are found with the crystal's spectrum smoothed over about 0.2% of its highest frequency, so a resonance that needs a sharper feature of that spectrum, such as a flat band's edge, isn't counted. In 200 tests on coarser grids of frequencies and wavevectors, 96% gave the same result within 3%. In the others the lowest resonance moved by up to 60%, or was found on only one grid.", "The pure crystal was relaxed in each method, at 0 K and with no thermal expansion. HSE06's was relaxed in r²SCAN with the hybrid's change in the forces and stress added, as found in a supercell of 64 atoms.", "Its harmonic force constants come from moving each atom by ±0.02 Å, in r²SCAN in a supercell of 216 atoms. HSE06's and PBEsol's are those, plus the method's own difference from r²SCAN in 64 atoms. Each supercell has one k-point, away from Γ, and a cutoff of 420 eV. The dipoles' long-range part has VASP's Born charges in PBEsol, and the electronic permittivity in r²SCAN from our DFT code. It's multiplied by 1.02 in HSE06 and 0.92 in PBEsol, as fitted to their distant force constants.", "Its third- and fourth-order constants were fitted to the forces in small, randomly shaken supercells, in r²SCAN and in PBEsol. HSE06 has no fit of its own. It takes r²SCAN's, with the third order multiplied by 1.02, the ratio of the two methods' cubic forces in one shaken supercell.", "The conductivity is the lattice's alone, with three-phonon, four-phonon and natural isotope scattering, and is a mean over directions unless one is named. Relaxation times were summed over a mesh of 29,791 wavevectors, except in the three lowest branches, which our own script summed over 6,000 distinct ones that crowd towards Γ. There the three- and four-phonon rates are interpolated, with the three-phonon ones near Γ calculated on meshes two and four times as fine. For longer waves than were calculated, both are taken to fall as the square of the frequency. What the full solution of the Boltzmann equation adds to the relaxation times' result was taken from a mesh of 9,261 wavevectors, and the tunnelling between branches was added."], "known_error": "This method missed our pass mark against measurements at 300 K. For 11 impurities that give few free carriers, r²SCAN's added thermal resistivity is typically off by a factor of 1.6, either way, where the mark was 1.5. The worst three are off by 2.5 to 3, and the conductivity itself typically by 22%. Of 21 pairs of their samples that differ clearly, 15 are in the right order. A twelfth impurity gave no result. It's much worse for dopants that give free carriers. For five in Si, 3C-SiC and GaN, the measured added resistivity is typically four times r²SCAN's, and can be far more, probably because the carriers' own scattering is left out. So these values aren't those of a crystal with that many free carriers. The change in the force constants is cut off beyond the nearest atoms, in every method alike. Against r²SCAN's own forces for a frozen sound wave, on ten dopants, that put the bonds' part of the scattering off by about 10% in the middle of the acoustic band, and by a typical factor of 1.5 (2.7 at worst) at the lowest frequencies tested, either way. Against published calculations of 12 defects, r²SCAN's added resistivity is within 40% for nine. For three shallow dopants it's about two to four times smaller than theirs, which we haven't explained."}, "results": {"r²SCAN": {"mean_conductivity_at_300_K_without_free_carriers_W_per_m_K": {"pure": 477, "1e17 per cm³": 476, "1e18 per cm³": 469, "1e19 per cm³": 418, "1e20 per cm³": 277, "1e21 per cm³": 134}, "defects_per_cm3_that_lower_it_by": {"a tenth": 7.4e+18, "half": 1.7e+20}, "with_1e20_defects_per_cm3": {"fall_at_300_K_percent": 42, "added_thermal_resistivity_at_300_K_m_K_per_kW": 1.5, "conductivity_at_300_K_with_part_of_the_scattering_W_per_m_K": {"the change of mass alone": 366, "the change of the bonds alone": 317}, "other_conductivities_W_per_m_K": {"at 200 K": {"pure": 921, "with_defects": 457}, "at 400 K": {"pure": 317, "with_defects": 203}, "at 600 K": {"pure": 190, "with_defects": 136}, "with boundaries that limit free paths to 20 nm, at 300 K": {"pure": 37.9, "with_defects": 30.5}, "with boundaries that limit free paths to 100 nm, at 300 K": {"pure": 115, "with_defects": 70.2}, "with boundaries that limit free paths to 1000 nm, at 300 K": {"pure": 282, "with_defects": 140}}, "below_which_half_of_the_heat_is_carried_by_relaxation_times_at_300_K": {"frequency_THz": {"pure": 5.7}, "free_path_nm": {"pure": 470}}, "mean_scattering_rates_of_phonons_at_300_K_per_ns": {"2 THz": {"by_the_defects": 0.084, "by_their_mass_alone": 0.035, "by_their_bonds_alone": 0.051, "in_the_pure_crystal": 1.9}, "3 THz": {"by_the_defects": 0.49, "by_their_mass_alone": 0.19, "by_their_bonds_alone": 0.3, "in_the_pure_crystal": 9.2}, "4 THz": {"by_the_defects": 2.0, "by_their_mass_alone": 0.71, "by_their_bonds_alone": 1.1, "in_the_pure_crystal": 8.1}, "6 THz": {"by_the_defects": 39, "by_their_mass_alone": 5.7, "by_their_bonds_alone": 11, "in_the_pure_crystal": 25}, "8 THz": {"by_the_defects": 150, "by_their_mass_alone": 30, "by_their_bonds_alone": 100, "in_the_pure_crystal": 28}, "12 THz": {"by_the_defects": 74, "by_their_mass_alone": 17, "by_their_bonds_alone": 69, "in_the_pure_crystal": 100}}}, "lowest_resonance": {"frequency_THz": 7.5}, "the_guest's_neighbours": [{"to": "4 Si", "distance_Å": 2.19, "stretching_constant_eV_per_Å2": 7.4}], "C's_neighbours_in_the_pure_crystal": [{"to": "4 Si", "distance_Å": 1.89, "stretching_constant_eV_per_Å2": 10.0}], "principal_stiffnesses_against_moving_that_atom_alone_eV_per_Å2": {"S": [19.1, 19.1, 19.1], "C in the pure crystal": [25.4, 25.4, 25.4]}}, "HSE06": {"mean_conductivity_at_300_K_without_free_carriers_W_per_m_K": {"pure": 517, "1e17 per cm³": 516, "1e18 per cm³": 508, "1e19 per cm³": 451, "1e20 per cm³": 293, "1e21 per cm³": 139}, "defects_per_cm3_that_lower_it_by": {"a tenth": 7.2e+18, "half": 1.6e+20}, "with_1e20_defects_per_cm3": {"fall_at_300_K_percent": 43, "added_thermal_resistivity_at_300_K_m_K_per_kW": 1.5, "conductivity_at_300_K_with_part_of_the_scattering_W_per_m_K": {"the change of mass alone": 392, "the change of the bonds alone": 339}, "other_conductivities_W_per_m_K": {"at 200 K": {"pure": 986, "with_defects": 477}, "at 400 K": {"pure": 344, "with_defects": 216}, "at 600 K": {"pure": 207, "with_defects": 146}, "with boundaries that limit free paths to 20 nm, at 300 K": {"pure": 39.1, "with_defects": 31.3}, "with boundaries that limit free paths to 100 nm, at 300 K": {"pure": 121, "with_defects": 73.3}, "with boundaries that limit free paths to 1000 nm, at 300 K": {"pure": 305, "with_defects": 149}}, "below_which_half_of_the_heat_is_carried_by_relaxation_times_at_300_K": {"frequency_THz": {"pure": 5.8}, "free_path_nm": {"pure": 510}}, "mean_scattering_rates_of_phonons_at_300_K_per_ns": {"2 THz": {"by_the_defects": 0.082, "by_their_mass_alone": 0.035, "by_their_bonds_alone": 0.048, "in_the_pure_crystal": 1.9}, "3 THz": {"by_the_defects": 0.48, "by_their_mass_alone": 0.19, "by_their_bonds_alone": 0.28, "in_the_pure_crystal": 8.5}, "4 THz": {"by_the_defects": 2.0, "by_their_mass_alone": 0.72, "by_their_bonds_alone": 1.1, "in_the_pure_crystal": 7.4}, "6 THz": {"by_the_defects": 39, "by_their_mass_alone": 5.8, "by_their_bonds_alone": 11, "in_the_pure_crystal": 22}, "8 THz": {"by_the_defects": 150, "by_their_mass_alone": 30, "by_their_bonds_alone": 100, "in_the_pure_crystal": 28}, "12 THz": {"by_the_defects": 73, "by_their_mass_alone": 17, "by_their_bonds_alone": 67, "in_the_pure_crystal": 91}}}, "lowest_resonance": "none up to 13 THz, below which over 90% of the pure crystal's heat is carried", "the_guest's_neighbours": [{"to": "4 Si", "distance_Å": 2.19, "stretching_constant_eV_per_Å2": 7.8}], "C's_neighbours_in_the_pure_crystal": [{"to": "4 Si", "distance_Å": 1.88, "stretching_constant_eV_per_Å2": 10.5}], "principal_stiffnesses_against_moving_that_atom_alone_eV_per_Å2": {"S": [19.6, 19.6, 19.6], "C in the pure crystal": [26.1, 26.1, 26.1]}}, "PBEsol": {"mean_conductivity_at_300_K_without_free_carriers_W_per_m_K": {"pure": 463, "1e17 per cm³": 462, "1e18 per cm³": 455, "1e19 per cm³": 407, "1e20 per cm³": 263, "1e21 per cm³": 124}, "defects_per_cm3_that_lower_it_by": {"a tenth": 7.8e+18, "half": 1.6e+20}, "with_1e20_defects_per_cm3": {"fall_at_300_K_percent": 43, "added_thermal_resistivity_at_300_K_m_K_per_kW": 1.6, "conductivity_at_300_K_with_part_of_the_scattering_W_per_m_K": {"the change of mass alone": 355, "the change of the bonds alone": 306}, "other_conductivities_W_per_m_K": {"at 200 K": {"pure": 892, "with_defects": 432}, "at 400 K": {"pure": 306, "with_defects": 193}, "at 600 K": {"pure": 182, "with_defects": 130}, "with boundaries that limit free paths to 20 nm, at 300 K": {"pure": 37.5, "with_defects": 29.9}, "with boundaries that limit free paths to 100 nm, at 300 K": {"pure": 113, "with_defects": 69.1}, "with boundaries that limit free paths to 1000 nm, at 300 K": {"pure": 279, "with_defects": 139}}, "below_which_half_of_the_heat_is_carried_by_relaxation_times_at_300_K": {"frequency_THz": {"pure": 5.5}, "free_path_nm": {"pure": 510}}, "mean_scattering_rates_of_phonons_at_300_K_per_ns": {"2 THz": {"by_the_defects": 0.095, "by_their_mass_alone": 0.04, "by_their_bonds_alone": 0.055, "in_the_pure_crystal": 2.6}, "3 THz": {"by_the_defects": 0.57, "by_their_mass_alone": 0.23, "by_their_bonds_alone": 0.32, "in_the_pure_crystal": 8.7}, "4 THz": {"by_the_defects": 2.5, "by_their_mass_alone": 0.86, "by_their_bonds_alone": 1.3, "in_the_pure_crystal": 7.2}, "6 THz": {"by_the_defects": 70, "by_their_mass_alone": 7.5, "by_their_bonds_alone": 16, "in_the_pure_crystal": 25}, "8 THz": {"by_the_defects": 130, "by_their_mass_alone": 32, "by_their_bonds_alone": 110, "in_the_pure_crystal": 32}, "12 THz": {"by_the_defects": 69, "by_their_mass_alone": 16, "by_their_bonds_alone": 59, "in_the_pure_crystal": 100}}}, "lowest_resonance": "none up to 13 THz, below which over 90% of the pure crystal's heat is carried", "the_guest's_neighbours": [{"to": "4 Si", "distance_Å": 2.2, "stretching_constant_eV_per_Å2": 7.5}], "C's_neighbours_in_the_pure_crystal": [{"to": "4 Si", "distance_Å": 1.89, "stretching_constant_eV_per_Å2": 10.1}], "principal_stiffnesses_against_moving_that_atom_alone_eV_per_Å2": {"S": [17.9, 17.9, 17.9], "C in the pure crystal": [24.3, 24.3, 24.3]}}}, "agreement": "At 300 K, 1e20 of these defects per cm³ lower the mean conductivity by 42% in r²SCAN, 43% in HSE06 and 43% in PBEsol. So the methods agree closely on the added resistivity, whose largest value is 1.10 times the smallest. Beside that of the C that it replaces, the guest's mean stiffness is 25% lower in r²SCAN, 25% lower in HSE06 and 26% lower in PBEsol. In every method the change of the bonds alone scatters more than that of mass. The lowest resonance is at 7.5 THz in r²SCAN, but HSE06 and PBEsol have none in the range that was searched.", "structure": {"host": {"cell_in_Å": {"r²SCAN": {"a": 4.354}, "HSE06": {"a": 4.344}, "PBEsol": {"a": 4.358}}, "sites_in_r²SCAN": [["Si", "4a", 0.0, 0.0, 0.0], ["C", "4c", 0.25, 0.25, 0.25]], "starting_structure": "a measured one from the Crystallography Open Database"}, "the_guest's_place_in_r²SCAN_as_fractions_of_the_cell": [0.25, 0.25, 0.25], "nearby_atoms_in_r²SCAN_in_Å_from_the_guest_with_x_along_a_and_y_in_the_plane_of_a_and_b": [["S", 0.0, 0.0, 0.0], ["Si", -1.27, -1.27, -1.27], ["Si", 1.26, 1.26, -1.26], ["Si", 1.27, -1.27, 1.27], ["Si", -1.27, 1.27, 1.27], ["C", -2.2, -2.2, 0.0], ["C", 0.0, -2.2, 2.2], ["C", -2.2, 0.0, 2.2], ["C", 2.2, 2.2, 0.0], ["C", -2.2, 0.01, -2.2], ["C", 0.0, 2.2, -2.2], ["C", 2.2, 0.01, 2.2], ["C", 2.2, -2.2, -0.01], ["C", 0.01, -2.2, -2.2], ["C", 2.2, 0.0, -2.2], ["C", -2.2, 2.2, -0.01], ["C", 0.01, 2.2, 2.2]]}, "notes": {"on all the methods": ["These values are for this defect alone, spread at random, with no clusters or precipitates. The higher concentrations may be far more than the crystal can dissolve.", "A charged defect comes with free carriers or with other defects that balance its charge, and their own scattering is left out, as is any heat that carriers conduct. For a shallow dopant, the free carriers can scatter more than the dopant does.", "The charge's pull on the ions is included only within the supercell. In 16 tests in r²SCAN, carrying it on to 11 Å by Coulomb's law typically raised the added resistivity by about 10% (from −4 to +21%), so it's probably a little low here, unless other charges screen that pull. The rates at the lowest frequencies typically rose by half, and at most nearly threefold, while some others fell. In 56 more tests it moved the lowest resonance by over 10% in about a tenth, and at most by a factor of two.", "Scattering by the defect's spin, or by its hopping between equivalent distortions, is left out.", "Spin–orbit coupling is left out.", "In r²SCAN, the added resistivity at 1e20 per cm³ changes by 4% without the finest mesh of wavevectors, by relaxation times, and by 1.5% if the second neighbours' own force constants come from the strain alone.", "The pure crystal's own force constants and scattering rates were calculated once beforehand, in 93 core-hours, which the runs below leave out.", "VASP prints its BRMIX warning once in a charged cell's first, rough run, since that starts from neutral atoms' density. That one is harmless."], "on r²SCAN": ["Its highest filled level lies only 0.29 eV below the lowest empty one of that spin. The force constants are sensitive to that gap, and phonons may also scatter by exciting the electrons, which is left out."]}, "run_times": ["r²SCAN relaxation in VASP, 2 runs (64 to 216 atoms): 459 to 1,380 s each on 32 vCPUs (Intel Xeon).", "r²SCAN relaxation in VASP (64 atoms): 79 s on 16 vCPUs (Intel Xeon).", "r²SCAN force constants in VASP (64 atoms): 494 s on 16 vCPUs (AMD EPYC).", "the change in the force constants, and the supercell's stability, 4 runs: 1 to 2 s each on 4 vCPUs (AMD EPYC, Intel Xeon).", "r²SCAN force constants in VASP, 2 runs (216 atoms): 1,563 to 2,744 s each on 32 vCPUs (AMD EPYC).", "the T-matrix, and the Boltzmann equation in phono3py, 3 runs: 308 to 632 s each on 16 vCPUs (AMD EPYC, Intel Xeon).", "the scattering's phase shifts, for any resonances, 3 runs: 72 to 113 s each on 16 vCPUs (AMD EPYC).", "HSE06 relaxation in VASP (64 atoms): 258 s on 16 vCPUs (AMD EPYC).", "HSE06 single point, with the orbitals' phases, in VASP (64 atoms): 197 s on 16 vCPUs (AMD EPYC).", "HSE06 force constants in VASP (64 atoms): 981 s on 16 vCPUs (AMD EPYC).", "PBEsol relaxation in VASP (64 atoms): 101 s on 16 vCPUs (AMD EPYC).", "PBEsol force constants in VASP (64 atoms): 258 s on 16 vCPUs (AMD EPYC)."]}